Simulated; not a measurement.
{"material": "amorphous Sn₆₃Zn₃₇ oxide", "nominal_atomic_percent": {"O": 61.98, "Sn": 23.95, "Zn": 14.07}, "how_its_cells_were_made": "The learned potential PET-MAD-S 1.6 cooled 6 melts of about 100 atoms (starting temperature 3300 to 3400 K) at 72 to 76 K/ps, with its pressure corrected to DFT's, to 45% of their starting temperature, and then to 300 K in a few ps. VASP, in r²SCAN+rVV10 without spin, then relaxed each glass's atoms and volume at 0 K. Springs kept the hot anions from pairing. So fast a quench leaves more disorder than a real glass has, and the composition may really crystallise or unmix.", "cell": "Number 2 of 6. One cell's values scatter about the glass's.", "atoms_in_the_cell": {"O": 62, "Sn": 24, "Zn": 14}, "structure": {"method": "A learned potential's quench, last relaxed in r²SCAN+rVV10 by our DFT code.", "cubic_cell_side_angstrom": 10.789, "positions_angstrom": {"O": [[6.6, 6.53, 9.99], [2.15, 5.85, 5.89], [7.79, 4.99, 1.08], [2.39, 7.71, 8.85], [2.57, 4.71, 8.34], [4.2, 1.57, 4.11], [6.84, 9.19, 5.92], [9.3, 7.71, 4.56], [10.55, 9.52, 2.49], [7.52, 9.45, 9.86], [6.67, 7.41, 3.11], [5.36, 10.07, 3.44], [7.95, 4.15, 7.92], [6.03, 0.72, 9.06], [9.24, 2.56, 2.68], [6.73, 6.26, 5.6], [3.27, 0.69, 1.49], [1.69, 9.57, 0.57], [2.99, 2.14, 9.25], [4.64, 6.13, 7.34], [0.65, 1.12, 2.94], [0.35, 2.79, 8.16], [0.47, 7.26, 1.07], [9.89, 4.51, 5.55], [6.74, 1.72, 3.24], [10.15, 8.75, 9.41], [8.77, 0.97, 8.46], [3.67, 10.11, 9.53], [2.37, 3.71, 0.78], [5.31, 8.35, 0.83], [4.54, 4.23, 4.71], [5.2, 8.38, 8.57], [5.38, 5.52, 1.96], [4.09, 7.02, 3.86], [3.17, 0.27, 6.67], [7.09, 4.14, 3.91], [8.7, 7.52, 1.06], [1.11, 7.09, 3.86], [7.85, 7.31, 7.62], [5.2, 3.13, 6.98], [9.18, 0.22, 0.76], [0.79, 5.53, 9.82], [5.96, 0.75, 5.91], [5.23, 2.95, 1.59], [7.69, 2.72, 10.77], [1.46, 8.52, 6.46], [9.05, 5.81, 9.69], [5.33, 4.07, 9.79], [10.39, 6.62, 7.08], [10.45, 3.77, 0.48], [2.36, 3.07, 6.1], [8.37, 10.5, 4.13], [3.55, 6.24, 0.05], [2.79, 9.55, 3.98], [8.1, 2.19, 5.84], [1.35, 10.75, 8.59], [6.22, 0.21, 0.79], [4.16, 8.65, 6.16], [10.08, 5.54, 2.76], [0.85, 1.69, 0.1], [9.65, 10.11, 6.58], [1.45, 3.82, 3.42]], "Sn": [[7.91, 0.15, 6.11], [0.57, 5.27, 4.51], [2.63, 7.77, 5.0], [3.7, 4.47, 6.67], [8.45, 7.74, 9.43], [2.76, 9.43, 7.8], [5.71, 5.76, 3.98], [4.34, 10.52, 5.14], [7.34, 4.56, 9.75], [4.21, 4.46, 0.67], [10.1, 5.69, 0.59], [5.09, 0.97, 2.26], [5.53, 9.7, 10.07], [6.02, 2.63, 5.14], [7.29, 3.24, 1.98], [0.71, 2.79, 1.83], [7.75, 0.78, 10.19], [2.36, 0.5, 10.43], [9.49, 0.47, 2.72], [6.74, 6.89, 1.18], [5.99, 7.63, 6.88], [10.19, 7.6, 2.81], [1.36, 3.53, 9.71], [1.28, 6.27, 8.0]], "Zn": [[4.44, 6.64, 9.22], [7.61, 8.63, 4.24], [1.93, 1.71, 7.41], [10.51, 9.42, 0.4], [4.72, 8.45, 2.68], [2.83, 2.83, 4.29], [2.14, 7.6, 0.1], [8.61, 5.67, 6.75], [10.23, 8.34, 6.16], [9.26, 2.76, 7.73], [1.83, 10.3, 2.48], [4.95, 2.26, 8.74], [10.26, 10.47, 8.38], [8.93, 3.32, 4.47]]}}, "density": {"method": "The volume that VASP's r²SCAN+rVV10 gave after the learned potential's quench.", "known_error": "It was 4% from the measured density (root mean square) in 45 oxide glasses and dense films.", "g_per_cm3": 6.29}, "thermal_conductivity": {"method": "Calculated by the harmonic theory of Allen and Feldman, in r²SCAN+rVV10 without spin, by our plane-wave PAW DFT code. That relaxed the cell's atoms again at its volume, to 0.003 eV/Å, and found its force constants by perturbation theory, at 500 eV and Γ. They were interpolated to 4×4×4 wavevectors, with the long-ranged forces of the Born charges. A mode's diffusivity sums its couplings to the others by the heat flux, and we gave that sum's delta function a Gaussian's standard deviation of 1 meV, which is four spacings of the lower half of the modes. The modes have Bose–Einstein statistics, and the structure is frozen at every temperature. Anharmonicity, the long free paths of sound waves, any electrons' heat and a film's interfaces are left out.", "known_error": "It usually reads low, and it failed its check on films. For about 55 bulk oxide glasses at room temperature, it gave a median 0.8 of the measured value, and 0.65 to 1.1 for eight in ten. About a quarter of those were measured as diffusivities, which we multiplied by our own heat capacities. For 19 oxide and nitride films the median was 0.8 too, but that range was 0.5 to 1.6, and it predicted the changes between one laboratory's films no better than assuming none. In–Zn and In–Ga–Zn oxides read 0.45 to 0.75, and no oxide of Hf or Zr could be checked. Other temperatures are nearly unchecked, and the cold values can be much lower still, as Si₃N₄'s was at 100 K.", "at_300_k_w_per_m_k": 0.789, "along_x_y_and_z_at_300_k_w_per_m_k": [0.713, 0.849, 0.806], "by_temperature_w_per_m_k": {"100 K": 0.437, "150 K": 0.578, "200 K": 0.675, "250 K": 0.742, "300 K": 0.789, "400 K": 0.847, "500 K": 0.879, "600 K": 0.898}}, "dielectric_response": {"method": "Perturbation theory in r²SCAN+rVV10 by our DFT code, on a shifted 2×2×2 mesh, with the ions' part from the harmonic modes at Γ. One soft mode can dominate that part in a cell.", "known_error": "These weren't themselves checked against measurements. In 356 oxide cells both constants were a median 2% above those of a method in VASP, whose static constant erred by about 25% against measured oxides. That one was 1.6 to 1.8 times too high for five of nine films with much La or Zr, and only 0.4 to 0.6 of the four highest measured constants, those of Nb₂O₅, SrTa₂O₆, LaLuO₃ and a bismuth borate.", "electronic_dielectric_constant": 4.24, "static_dielectric_constant": 16.6, "mean_born_charges_e": {"O": -2.07, "Sn": 4.04, "Zn": 2.22}}, "run_times": ["r²SCAN+rVV10 relaxation, perturbation theory with a field and Allen–Feldman sums in our DFT code (100 atoms): 666 s on 16 vCPUs (AMD EPYC)."]}